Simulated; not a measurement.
{"formula": "Li2SeBr6", "space_group": "P-31m", "property": "orbital make-up of the electronic states", "method": {"name": "r²SCAN+rVV10, with Löwdin's projections of the states", "program": "our DFT code", "known_error": "In our tests on 61 crystals, our DFT code and VASP agreed within 0.05 eV on a centre and 1 point on a share nine times in ten, but another choice of orbitals often changes a share by 10 to 60% of itself, and typically moves a centre by 0.1 eV, or by 0.3 for an early metal's d and 0.7 for a metal's p."}, "notes": ["Our DFT code projects the states on free atoms' orbitals, made orthogonal by Löwdin's method, and our own script averages over energy, so counts and shares are approximate.", "A shell's centre is the mean energy of the middle 80% of its filled states, over all its element's atoms, and its marks are the means around their 10% and 90% points. Its count includes its share of the bonds, so a formally empty shell has one too.", "Energies are from the valence-band top, and states are counted down to −17 eV. A shell may have gaps between its marks, so its centre is a mean and needn't be a level. Weight in a distant band can pull a mark far out, and the centre too.", "The shares of the highest filled and the lowest empty state are means over any states that are degenerate with them. Those within 0.3 eV can differ, since a flatter band nearby can outweigh that state.", "The rest of the states lies in shells that aren't named, such as most elements' outer s, or in no orbital, as between the atoms. Most metals' empty p shells aren't projected on, so their neighbours' counts and shares take in part of that weight.", "These states are calculated without spin–orbit coupling, which would split Br 4p and Se 4p.", "The remaining notes are on the crystal's structure and ground state.", "The gap of a halide in r²SCAN+rVV10 is typically 25 to 35% too narrow, by our tests."], "caution": "The crystal's structure or ground state is in some doubt; see the notes after the results.", "values": {"filled_shells": {"Se 4p": {"electrons_per_atom": 3.2, "centre_eV": null, "lower_mark_eV": null, "upper_mark_eV": -3.9}, "Br 4p": {"electrons_per_atom": 5.4, "centre_eV": -1.24, "lower_mark_eV": -3.6, "upper_mark_eV": -0.2}}, "shares_within_0.3_eV_of_the_valence_band_top_percent": {"Br 4p": 97, "the rest": 3}, "shares_within_0.3_eV_of_the_conduction_band_bottom_percent": {"Br 4p": 50, "Se 4p": 44, "the rest": 5}, "shares_of_the_highest_filled_state_percent": {"Br 4p": 90, "the rest": 10}, "shares_of_the_lowest_empty_state_percent": {"Se 4p": 47, "Br 4p": 46, "the rest": 7}}, "structure": {"cell": {"a": 6.572, "c": 6.267}, "sites": [["Li", "2c", "1/3", "2/3", 0], ["Se", "1a", 0, 0, 0], ["Br", "6k", 0.3212, 0, 0.2396]], "relaxed_in": "r²SCAN+rVV10", "starting_structure": "a calculated one, made by putting other elements into a structure from the Materials Project or the Crystallography Open Database and relaxing it with the learned potential PET-OMat"}, "ground_state": {"method": "r²SCAN+rVV10", "program": "our DFT code", "energy_above_hull_meV_per_atom": 5, "magnetic_order": "none"}, "notes_on_the_results": {"notes": ["Part of Se 4p lies far down, among the s bands, which pull its lower mark down to −10.4 eV, and can pull its centre too, which comes out at −4.76 eV, so neither is given as a value.", "The remaining notes are on the crystal's structure and ground state.", "The crystal lies 5 meV per atom above another structure of this formula, one from our own calculations in space group R-3."]}, "run_times": {"this_property": ["Our DFT code, r²SCAN+rVV10 single point with density of states (9 atoms, 100 k-points, 900-point k-mesh for the density of states): 17 s on 16 vCPUs (Intel Xeon)."]}}